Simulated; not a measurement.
{"formula": "CrHfTiO6", "space_group": "P4_2nm", "property": "infrared spectrum", "method": {"name": "r²SCAN+U (U = 1 eV on Cr and 1.4 eV on Ti), from the harmonic vibrations at Γ and the Born charges, with those charges from Berry phases, and with the electronic permittivity in HSE06", "program": "dft", "known_error": "In our tests of r²SCAN on 200 measured infrared and Raman lines of 41 crystals, half of the frequencies were within 1.6% and nine in ten within 7%, soft ones worst, but no intensity was compared with a measurement; none of those tests was on a magnet."}, "notes": ["In our tests HSE06's electronic permittivity was 5% below the measured one in MnO, and 7 to 25% below PBEsol+U's in four oxides.", "By symmetry, the optical modes are 3B1 + 9B2, seen in Raman spectra alone; 8A1 + 14E, seen in both Raman and infrared spectra; and 3A2, seen in neither.", "Only a few kinds of bond are examined in naming a mode's motion, so it may also stretch others.", "The lines are at their harmonic, transverse frequencies, and a negative one is imaginary. Stability away from Γ wasn't calculated. Intensities are areas, averaged over directions and for a mole of the formula as it's written. A relative one has the largest as 100, and is null where symmetry forbids the line. Brackets give the direction of the field that is absorbed. Only the main shares of the kinetic energy are given.", "The values leave out spin–orbit coupling.", "The remaining notes are on the crystal's structure and ground state.", "r²SCAN+U can choose the wrong magnetic order, or give one to a crystal that really has none."], "caution": "Some of these results are doubtful; see the notes after them.", "values": {"infrared_active_lines": 22, "strongest_line_cm-1": null, "as_calculated_for_the_unstable_structure": {"strongest_line_cm-1": null, "its_intensity_km_per_mol": null, "total_intensity_km_per_mol": 19196, "highest_polar_longitudinal_frequency_cm-1": 819, "lines": [{"frequency_cm-1": -101, "symmetry": "E (⊥ c)", "relative_intensity": 100, "raman_active": true, "kinetic_energy": "O 61%, Ti 33%", "motion": "stretches Ti–O and Cr–O"}, {"frequency_cm-1": 65, "symmetry": "E (⊥ c)", "relative_intensity": 6, "raman_active": true, "kinetic_energy": "Hf 83%"}, {"frequency_cm-1": 119, "symmetry": "B2", "relative_intensity": null, "raman_active": true, "kinetic_energy": "Hf 76%"}, {"frequency_cm-1": 133, "symmetry": "E (⊥ c)", "relative_intensity": 0, "raman_active": true, "kinetic_energy": "Ti 43%, Cr 26%, O 21%"}, {"frequency_cm-1": 136, "symmetry": "B1", "relative_intensity": null, "raman_active": true, "kinetic_energy": "O 100%"}, {"frequency_cm-1": 171, "symmetry": "E (⊥ c)", "relative_intensity": 12, "raman_active": true, "kinetic_energy": "O 37%, Hf 35%, Cr 16%"}, {"frequency_cm-1": 209, "symmetry": "A2", "relative_intensity": null, "raman_active": false, "kinetic_energy": "O 100%"}, {"frequency_cm-1": 227, "symmetry": "A1 (∥ c)", "relative_intensity": 28, "raman_active": true, "kinetic_energy": "Hf 47%, O 45%"}, {"frequency_cm-1": 245, "symmetry": "E (⊥ c)", "relative_intensity": 20, "raman_active": true, "kinetic_energy": "O 69%"}, {"frequency_cm-1": 246, "symmetry": "A2", "relative_intensity": null, "raman_active": false, "kinetic_energy": "O 100%"}, {"frequency_cm-1": 259, "symmetry": "B2", "relative_intensity": null, "raman_active": true, "kinetic_energy": "Ti 39%, O 22%, Cr 20%"}, {"frequency_cm-1": 292, "symmetry": "A1 (∥ c)", "relative_intensity": 45, "raman_active": true, "kinetic_energy": "Ti 68%, O 25%", "motion": "stretches Ti–O"}, {"frequency_cm-1": 296, "symmetry": "E (⊥ c)", "relative_intensity": 11, "raman_active": true, "kinetic_energy": "O 79%, Ti 15%"}, {"frequency_cm-1": 322, "symmetry": "E (⊥ c)", "relative_intensity": 11, "raman_active": true, "kinetic_energy": "Cr 58%, O 35%"}, {"frequency_cm-1": 343, "symmetry": "B2", "relative_intensity": null, "raman_active": true, "kinetic_energy": "Cr 45%, O 30%, Ti 24%"}, {"frequency_cm-1": 349, "symmetry": "B1", "relative_intensity": null, "raman_active": true, "kinetic_energy": "O 100%"}, {"frequency_cm-1": 354, "symmetry": "E (⊥ c)", "relative_intensity": 0, "raman_active": true, "kinetic_energy": "O 54%, Ti 26%, Cr 18%"}, {"frequency_cm-1": 369, "symmetry": "E (⊥ c)", "relative_intensity": 4, "raman_active": true, "kinetic_energy": "O 47%, Ti 25%, Cr 23%"}, {"frequency_cm-1": 392, "symmetry": "E (⊥ c)", "relative_intensity": 0, "raman_active": true, "kinetic_energy": "O 84%", "motion": "stretches Ti–O"}, {"frequency_cm-1": 399, "symmetry": "B1", "relative_intensity": null, "raman_active": true, "kinetic_energy": "O 100%"}, {"frequency_cm-1": 402, "symmetry": "A1 (∥ c)", "relative_intensity": 17, "raman_active": true, "kinetic_energy": "Cr 75%, O 16%", "motion": "stretches Cr–O"}, {"frequency_cm-1": 423, "symmetry": "E (⊥ c)", "relative_intensity": 0, "raman_active": true, "kinetic_energy": "O 98%"}, {"frequency_cm-1": 428, "symmetry": "B2", "relative_intensity": null, "raman_active": true, "kinetic_energy": "O 99%"}, {"frequency_cm-1": 434, "symmetry": "A2", "relative_intensity": null, "raman_active": false, "kinetic_energy": "O 100%"}, {"frequency_cm-1": 455, "symmetry": "E (⊥ c)", "relative_intensity": 13, "raman_active": true, "kinetic_energy": "O 96%"}, {"frequency_cm-1": 501, "symmetry": "E (⊥ c)", "relative_intensity": 12, "raman_active": true, "kinetic_energy": "O 96%"}, {"frequency_cm-1": 505, "symmetry": "A1 (∥ c)", "relative_intensity": 0, "raman_active": true, "kinetic_energy": "O 96%", "motion": "stretches Cr–O"}, {"frequency_cm-1": 509, "symmetry": "B2", "relative_intensity": null, "raman_active": true, "kinetic_energy": "O 95%", "motion": "stretches Cr–O and Ti–O"}, {"frequency_cm-1": 514, "symmetry": "A1 (∥ c)", "relative_intensity": 0, "raman_active": true, "kinetic_energy": "O 95%"}, {"frequency_cm-1": 540, "symmetry": "E (⊥ c)", "relative_intensity": 29, "raman_active": true, "kinetic_energy": "O 89%"}, {"frequency_cm-1": 603, "symmetry": "A1 (∥ c)", "relative_intensity": 0, "raman_active": true, "kinetic_energy": "O 98%"}, {"frequency_cm-1": 616, "symmetry": "B2", "relative_intensity": null, "raman_active": true, "kinetic_energy": "O 93%"}, {"frequency_cm-1": 656, "symmetry": "B2", "relative_intensity": null, "raman_active": true, "kinetic_energy": "O 82%"}, {"frequency_cm-1": 700, "symmetry": "B2", "relative_intensity": null, "raman_active": true, "kinetic_energy": "O 78%", "motion": "stretches Cr–O and Ti–O"}, {"frequency_cm-1": 704, "symmetry": "A1 (∥ c)", "relative_intensity": 0, "raman_active": true, "kinetic_energy": "O 100%", "motion": "stretches Cr–O and Ti–O"}, {"frequency_cm-1": 768, "symmetry": "A1 (∥ c)", "relative_intensity": 0, "raman_active": true, "kinetic_energy": "O 100%"}, {"frequency_cm-1": 810, "symmetry": "B2", "relative_intensity": null, "raman_active": true, "kinetic_energy": "O 99%"}]}}, "structure": {"cell": {"a": 4.616, "c": 9.126}, "sites": [["Cr", "2a", 0, 0, 0], ["Hf", "2a", 0, 0, 0.3308], ["Ti", "2a", 0, 0, 0.6694], ["O", "4c", 0.1859, 0.1859, 0.8353], ["O", "4c", 0.2013, 0.2013, 0.1562], ["O", "4c", 0.2083, 0.2083, 0.506]], "relaxed_in": "r²SCAN+U (U = 1 eV on Cr and 1.4 eV on Ti)", "starting_structure": "a calculated one from the Alexandria database"}, "ground_state": {"method": "r²SCAN+U", "program": "dft", "energy_above_hull_meV_per_atom": 90, "magnetic_order": "ferromagnetic"}, "notes_on_the_results": {"notes": ["The mode at 101i cm⁻¹ would give the strongest line if its frequency were real. No line or strength counts as a value, since the structure is unstable.", "The Born charges, as means over directions and each element's atoms, are 5.92 for Cr, 6.30 for Hf, 6.90 for Ti and −3.19 for O. A line's dipole needn't follow from the mean Born charges, since their principal values run from 4.41 to 7.42 for Cr and from −5.71 to −1.30 for O.", "An imaginary frequency means that in r²SCAN+U the crystal would distort along that vibration. Moving the atoms along the vibration at 101i cm⁻¹ would lower the space group to Cm or Pc, or further, depending on how its components are combined.", "The remaining notes are on the crystal's structure and ground state.", "In our tests on oxides of tetravalent or pentavalent Cr, so narrow a gap in r²SCAN with a U was typically a quarter of HSE06's. So it may be several times too narrow, though the only one that we could set against measurement was too wide."]}, "run_times": {"this_property": ["r²SCAN+U finite-difference Γ-point phonons with their ground state (18 atoms, 192 k-points, spin-polarised): 36 min on 16 vCPUs (Intel Xeon).", "r²SCAN+U single point with Berry-phase polarisation, 22 runs (18 atoms, 256 k-points, spin-polarised): 21 s to 2.4 min each on 16 vCPUs (Intel Xeon), summing to 27 min.", "HSE06 single point (18 atoms, 75 k-points, spin-polarised): 4.2 min on 16 vCPUs (Intel Xeon).", "HSE06 DFPT permittivity and Born charges with their ground state (18 atoms, 75 k-points, further k-points of its own for the field's response, spin-polarised): 8.0 min on 32 vCPUs (Intel Xeon).", "Together these used 22 vCPU-hours."]}}